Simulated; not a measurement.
{"material": "Hf3Ni4Ge4", "space_group": "Immm (71)", "method": "Plane-wave PAW DFT in our DFT code, on a perfect, fully ordered crystal, which may really be disordered, or stable only at another pressure or temperature. The main method, r²SCAN, relaxed it at 0 K within its space group, and searched its primitive cell for a lower electronic or magnetic state. Its Fermi surface is in r²SCAN, PBEsol, LAK (the meta-GGA of Lebeda, Aschebrock and Kümmel), HSE06 and r²SCAN with spin–orbit coupling, all from that structure and any moments, with no further search. Spin–orbit coupling is left out unless it's named. The interpolated bands were cut into sheets at a row of energies, for a thermal mean at 295 K, and Chambers's formula was summed over the electrons' semiclassical orbits on them, without magnetic breakdown. Except in any section on phonons, the scattering isn't calculated. Every state is assumed to have either the same mean free path λ or the same relaxation time, whose size then cancels from the weak-field Hall coefficient. In r²SCAN with spin–orbit coupling the sheets are the program's coarser ones, since the run with the usual ones failed. The Hall tensors for assumed scattering in r²SCAN with spin–orbit coupling, at 295 K, and any bands' parts of them, come instead from further runs, in which our own code summed the weak-field limit of Chambers's formula over the sheets' triangles, with no orbits. Those sheets were cut at the usual accuracy, though in r²SCAN with spin–orbit coupling without the program's optional refinement.", "definitions": "The Hall tensor R is that of E = (R B) × J, and is negative for electrons. Its mean is a third of its trace. The Hall density is 1/|eR|, from that mean, and counts the carriers only for a single round pocket. ρλ is the resistivity times an equal path, and its mean is that of the mean conductivity. The Hall mobility is the size of the mean R over the mean resistivity, so in an anisotropic metal it mixes directions. It's left out where the anisotropy is extreme, or puts it above the mobility for every choice of axes. The ballistic conductance is per area of the named plane. x lies along a, y in the plane of a and b, and z at right angles to both.", "tests": "Our tests, as shares of a Hall tensor's largest component (or of 0.5e-10 m³/C, if that is more), for assumed scattering: in the main method, finer meshes and sheets moved about 4,000 metals' tensors at 0 K by a median 0.3%, about one in 100 by over 10%, and the worst by 56%. Our own sum over the triangles stands in for the orbits where the usual sheets failed, where ρλ differs over tenfold between directions, or where the tensors at 0 and 295 K lie very far apart. In PBEsol, VASP with BoltzTraP2 repeated 131 cells of up to 8 atoms within a median 2.5% for equal paths and 5% for equal times, though a tenth were over about 20% off, and the worst 73%. The finer settings moved the mean transverse magnetoresistance at 100 T nm by a median 0.3% of itself and up to 20%, where it's over 0.001%. HSE06's k-mesh is twice as coarse as the others', and neither it nor the phonons' meshes were tested.", "lab_check": "Our Hall coefficients missed their lab check, which was fixed beforehand for equal paths. In 15 nonmagnetic compounds at room temperature, two of them silicides and none an aluminide, the main method's differed from the measured ones by a median 59%, with one sign wrong, and 5 of 14 elements' signs were wrong too. For equal times the compounds' differed by 57%, with no sign wrong. With the phonons' own scattering they differed by 39%, with no sign wrong, in the 14 that gave a value. Most of the measurements are of films or were read off figures, and three doubtful ones were left out. Other studies of three of our worst misses, which we looked for only afterwards, differ from those used by up to tenfold and lie nearer to ours, so these figures may overstate our errors up to twofold.", "doubts": ["Some of these results are doubtful; see the notes after them."], "with_the_phonons'_scattering": "Its phonons weren't calculated, so its stability is unchecked too.", "Hall_coefficient_at_295_K_for_assumed_scattering_1e-10_m3_C": {"r²SCAN": {"equal_mean_free_paths": {"field along a": 7.11, "field along b": -12.9, "field along c": 30.6, "mean": 8.26}, "equal_relaxation_times": {"field along a": 39.0, "field along b": -0.253, "field along c": 48.1, "mean": 28.9}}, "PBEsol": {"equal_mean_free_paths": {"field along a": 7.19, "field along b": -14.8, "field along c": 29.9, "mean": 7.43}, "equal_relaxation_times": {"field along a": 41.7, "field along b": -0.875, "field along c": 47.7, "mean": 29.5}}, "LAK": {"equal_mean_free_paths": {"field along a": 7.18, "field along b": -13.6, "field along c": 34.1, "mean": 9.22}, "equal_relaxation_times": {"field along a": 42.6, "field along b": -0.325, "field along c": 51.6, "mean": 31.3}}, "HSE06": {"equal_mean_free_paths": {"field along a": 5.51, "field along b": -10.0, "field along c": 27.5, "mean": 7.68}, "equal_relaxation_times": {"field along a": 33.6, "field along b": 0.369, "field along c": 43.9, "mean": 25.9}}, "r²SCAN with spin–orbit coupling": {"equal_mean_free_paths": {"field along a": 7.47, "field along b": -13.3, "field along c": 31.3, "mean": 8.5}, "equal_relaxation_times": {"field along a": 37.1, "field along b": -1.02, "field along c": 48.6, "mean": 28.2}}}, "its_mean_for_equal_paths": {"sign": "All 5 methods with a value have it positive, though they share that assumption.", "range_across_methods_1e-10_m3_C": 1.79, "as_percent_of_their_mean_size": 22.0}, "from_that_mean": {"r²SCAN": {"sign": "as of holes", "Hall_density_1e22_per_cm3": 0.756, "Hall_density_per_atom": 0.111, "Hall_mobility_for_each_nm_of_path_cm2_V_s": 2.2}, "PBEsol": {"sign": "as of holes", "Hall_density_1e22_per_cm3": 0.84, "Hall_density_per_atom": 0.123, "Hall_mobility_for_each_nm_of_path_cm2_V_s": 1.94}, "LAK": {"sign": "as of holes", "Hall_density_1e22_per_cm3": 0.677, "Hall_density_per_atom": 0.0994, "Hall_mobility_for_each_nm_of_path_cm2_V_s": 2.37}, "HSE06": {"sign": "as of holes", "Hall_density_1e22_per_cm3": 0.813, "Hall_density_per_atom": 0.119, "Hall_mobility_for_each_nm_of_path_cm2_V_s": 2.22}, "r²SCAN with spin–orbit coupling": {"sign": "as of holes", "Hall_density_1e22_per_cm3": 0.734, "Hall_density_per_atom": 0.108, "Hall_mobility_for_each_nm_of_path_cm2_V_s": 2.25}}, "by_band_in_r²SCAN_for_equal_paths": {"about": "The bands near the Fermi level, upwards in energy, but for those with next to no part. Two that a screw axis sticks together on a face of the zone count as one.", "bands": [{"percent_of_the_conductivity": 60.0, "part_of_the_mean_Hall_coefficient_1e-10_m3_C": 17.9}, {"percent_of_the_conductivity": 39.9, "part_of_the_mean_Hall_coefficient_1e-10_m3_C": -9.63}]}, "magnetoresistance": {"about": "The rise of the resistivity in a field, in % and to no finer than 0.001, for equal paths. It depends only on the field times the path. A mean is over fields and currents along x, y and z. These values have no lab check.", "transverse_mean": {"r²SCAN": {"100 T nm": 2.0, "1000 T nm": 65.0}, "PBEsol": {"100 T nm": 2.1, "1000 T nm": 70.0}, "LAK": {"100 T nm": 2.1, "1000 T nm": 66.0}, "HSE06": {"100 T nm": 1.8, "1000 T nm": 61.0}, "r²SCAN with spin–orbit coupling": {"100 T nm": 2.0, "1000 T nm": 65.0}}, "longitudinal_mean": {"r²SCAN": {"100 T nm": 0.58, "1000 T nm": 11.0}, "PBEsol": {"100 T nm": 0.61, "1000 T nm": 11.0}, "LAK": {"100 T nm": 0.59, "1000 T nm": 11.0}, "HSE06": {"100 T nm": 0.54, "1000 T nm": 11.0}, "r²SCAN with spin–orbit coupling": {"100 T nm": 0.55, "1000 T nm": 11.0}}, "in_r²SCAN_at_100_T_nm": {"field along x": {"current along x": 0.46, "current along y": 1.3, "current along z": 2.7}, "field along y": {"current along x": 0.6, "current along y": 0.62, "current along z": 2.3}, "field along z": {"current along x": 1.9, "current along y": 3.2, "current along z": 0.66}}}, "Fermi_surface": {"r²SCAN": {"rho_lambda_1e-16_ohm_m2": {"along a": 27.5, "along b": 38.6, "along c": 56.9, "mean": 37.6}, "mean_speed_1e5_m_s": 3.71, "ballistic_conductance_1e15_S_m2": {"(001)": 0.135, "(100)": 0.237, "(010)": 0.185, "(110)": 0.228, "(101)": 0.234, "(011)": 0.187, "(111)": 0.226}}, "PBEsol": {"rho_lambda_1e-16_ohm_m2": {"along a": 27.6, "along b": 38.2, "along c": 62.5, "mean": 38.3}, "mean_speed_1e5_m_s": 3.57, "ballistic_conductance_1e15_S_m2": {"(001)": 0.127, "(100)": 0.235, "(010)": 0.184, "(110)": 0.227, "(101)": 0.232, "(011)": 0.185, "(111)": 0.225}}, "LAK": {"rho_lambda_1e-16_ohm_m2": {"along a": 28.5, "along b": 40.6, "along c": 57.8, "mean": 39.0}, "mean_speed_1e5_m_s": 3.77, "ballistic_conductance_1e15_S_m2": {"(001)": 0.13, "(100)": 0.227, "(010)": 0.176, "(110)": 0.219, "(101)": 0.225, "(011)": 0.18, "(111)": 0.217}}, "HSE06": {"rho_lambda_1e-16_ohm_m2": {"along a": 25.4, "along b": 37.1, "along c": 48.6, "mean": 34.5}, "mean_speed_1e5_m_s": 4.6, "ballistic_conductance_1e15_S_m2": {"(001)": 0.153, "(100)": 0.256, "(010)": 0.196, "(110)": 0.244, "(101)": 0.254, "(011)": 0.201, "(111)": 0.243}}, "r²SCAN with spin–orbit coupling": {"rho_lambda_1e-16_ohm_m2": {"along a": 27.6, "along b": 38.9, "along c": 57.3, "mean": 37.8}, "mean_speed_1e5_m_s": 3.62, "ballistic_conductance_1e15_S_m2": {"(001)": 0.134, "(100)": 0.235, "(010)": 0.184, "(110)": 0.226, "(101)": 0.233, "(011)": 0.186, "(111)": 0.225}}}, "at_0_K": {"Hall_coefficient_1e-10_m3_C": {"r²SCAN": {"equal_mean_free_paths": {"field along a": 2.08, "field along b": -17.3, "field along c": 28.6, "mean": 4.46}, "equal_relaxation_times": {"field along a": 52.3, "field along b": 2.17, "field along c": 51.8, "mean": 35.4}}}, "largest_change_of_a_component_with_finer_meshes_and_sheets_in_r²SCAN": {"equal_mean_free_paths": {"1e-10_m3_C": 0.036, "percent_of_the_largest_component": 0.1}, "equal_relaxation_times": {"1e-10_m3_C": 0.17, "percent_of_the_largest_component": 0.3}}}, "copper_calculated_likewise": {"Hall_coefficient_at_295_K_1e-10_m3_C": {"with_the_phonons'_scattering": {"r²SCAN": -0.399, "PBEsol": -0.389, "RPBE": -0.477}, "equal_mean_free_paths": {"r²SCAN": -0.357, "PBEsol": -0.358, "LAK": -0.35, "HSE06": -0.375}, "equal_relaxation_times": {"r²SCAN": -0.452, "PBEsol": -0.453, "LAK": -0.444, "HSE06": -0.472}}, "transverse_magnetoresistance_at_100_T_nm_percent": {"r²SCAN": 0.027, "PBEsol": 0.027, "LAK": 0.027, "HSE06": 0.028}}, "structure_in_r²SCAN": {"conventional_cell": {"lengths_A": [3.8889, 6.4717, 12.8293], "angles_deg": [90.0, 90.0, 90.0]}, "primitive_vectors_A": [[-1.9445, 3.2358, 6.4147], [1.9445, -3.2358, 6.4147], [1.9445, 3.2358, -6.4147]], "fractional_sites": [["Hf", 0.0, 0.0, 0.0], ["Hf", 0.3717, 0.8717, 0.5], ["Hf", 0.6283, 0.1283, 0.5], ["Ni", 0.623, 0.3229, 0.3], ["Ni", 0.0229, 0.3229, 0.7], ["Ni", 0.9771, 0.6771, 0.3], ["Ni", 0.377, 0.6771, 0.7], ["Ge", 0.7001, 0.5, 0.2001], ["Ge", 0.2999, 0.5, 0.7999], ["Ge", 0.2132, 0.2132, 0.0], ["Ge", 0.7868, 0.7868, 0.0]]}, "notes_on_the_results": {"doubts": ["In HSE06 the program warned of a possible lower state, with a gap or unpaired spins, though true metals can get that warning too. None was searched for.", "In r²SCAN its ρλ differs 2.1-fold between directions, so a polycrystal's Hall coefficient can lie far from this mean."]}, "run_times": ["relaxation of the crystal in our DFT code, with no result as it ran out of memory: 975 s on 32 vCPUs (AMD EPYC).", "r²SCAN relaxation of the crystal, with a search for lower electronic states, in our DFT code (11 atoms): 138 s on one H100.", "r²SCAN Fermi sheets at 295 K, with their orbits in a magnetic field, in our DFT code (11 atoms): 260 s on 16 vCPUs (Intel Xeon).", "r²SCAN Fermi sheets at 0 K, with their orbits in a magnetic field, in our DFT code, 2 runs (11 atoms): 66 to 155 s each on 16 vCPUs (AMD EPYC).", "PBEsol Fermi sheets at 295 K, with their orbits in a magnetic field, in our DFT code (11 atoms): 271 s on 16 vCPUs (Intel Xeon).", "LAK Fermi sheets at 295 K, with their orbits in a magnetic field, in our DFT code (11 atoms): 425 s on 16 vCPUs (Intel Xeon).", "HSE06 Fermi sheets at 295 K, with their orbits in a magnetic field, in our DFT code (11 atoms): 404 s on 16 vCPUs (AMD EPYC).", "r²SCAN with spin–orbit coupling Fermi sheets at 295 K, with their orbits in a magnetic field, in our DFT code, in which at least one calculation stopped for want of memory, 2 runs: 404 to 768 s each on 16 vCPUs (Intel Xeon).", "r²SCAN with spin–orbit coupling Fermi sheets at 295 K, with their orbits in a magnetic field, in our DFT code (11 atoms): 289 s on 32 vCPUs (AMD EPYC 9755).", "r²SCAN with spin–orbit coupling Fermi sheets at 295 K, for the sum over their triangles, in our DFT code, in which at least one calculation stopped for want of memory: 199 s on 16 vCPUs (AMD EPYC).", "r²SCAN with spin–orbit coupling Fermi sheets at 295 K, for the sum over their triangles, in our DFT code (11 atoms): 735 s on 32 vCPUs (AMD EPYC)."]}